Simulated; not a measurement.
{"formula": "PrCoGa", "space_group": "Pnma", "property": "surface energy and work function", "of": {"face": "(1 0 1)", "termination": "Pr, with Ga at 0.25 Å beneath it as cut"}, "method": {"name": "r²SCAN on a slab", "program": "our DFT code", "known_error": "In our r²SCAN tests on four faces of Fe and Ni, work functions were 0.25 to 1.0 eV too low, and Fe's mean surface energy matched measurement; other magnets' are untested."}, "notes": ["The slab was started in the crystal's magnetic order, and no other was tried at the face.", "The surface stress is rough: in our test on one face of a metal, it went from 0.8 to 1.9 N/m with the mesh and the thickness.", "The moments are sizes, for each element's outermost atoms, however deep those lie. Each is within a sphere whose radius is about 0.4 of its atom's shortest bond, so a change in that bond at the face changes the value by that alone.", "The cut breaks 12.8 Pr–Ga (3.17 to 3.34 Å), 12.8 Pr–Pr (3.42 to 3.91 Å), 4.3 Co–Ga (2.51 Å) and 4.3 Pr–Co (3.02 Å) bonds per nm², for the two new faces together.", "The slab is bare and stoichiometric. A learned potential (PET-OMat) chose its cut and starting positions, from which r²SCAN relaxed it. A reconstruction may have been missed, and no other thickness was tried.", "The remaining notes are on the crystal's structure and ground state.", "Pr is calculated as trivalent, with its 4f electrons held in the core, so their moment and levels are left out. Its PAW file is pslibrary's, regenerated with an added f projector that was set by agreement with VASP.", "r²SCAN puts the magnetic metals Cr, Fe and Co too low in energy beside many of their compounds, so one that has been made can seem unstable, most of all where that element is among its competing phases.", "A non-collinear magnetic order, of which none was calculated, may be lower.", "r²SCAN can give a metal moments that are too large, or that the real one lacks, and can choose the wrong order."], "caution": "The crystal's structure or ground state is in some doubt; see the notes after the results.", "values": {"surface_energy_J_per_m2": 0.93, "work_function_eV": 2.66, "tensile_surface_stress_averaged_over_directions_N_per_m": 1.9, "outer_atoms_move_out_from_slab_middle_A": {"Pr": -0.06}, "moment_within_spheres_of_topmost_atoms_μB": {"Co": 1.55}, "their_moment_within_spheres_in_the_crystal_μB": {"Co": 1.59}}, "structure": {"cell": {"a": 7.616, "b": 4.611, "c": 6.777}, "sites": [["Pr", "4c", 0.0345, 0.25, 0.1832], ["Co", "4c", 0.3604, 0.25, 0.9298], ["Ga", "4c", 0.1862, 0.25, 0.6151]], "relaxed_in": "r²SCAN", "starting_structure": "a calculated one from the Materials Project", "slab": {"atoms": 72, "thickness_A": 15.2, "surface_cell": {"a": 9.22, "b": 11.17, "gamma": 114.1}}}, "ground_state": {"method": "r²SCAN", "program": "our DFT code", "energy_above_hull_meV_per_atom": 90, "magnetic_order_without_4f_moments": "antiferromagnetic"}, "notes_on_the_results": {"notes": ["The remaining notes are on the crystal's structure and ground state.", "The crystal's relaxation moved far from the starting structure.", "Another structure of this formula, one from OQMD in space group P4/nmm, lies 41 meV per atom below the crystal.", "In its magnetic order, a distortion strains the crystal by up to 0.3% and shifts atoms by up to 0.03 Å, which is averaged out in the structure that is given."]}, "run_times": {"this_property": ["The learned potential PET-OMat, first guess at the structure, which DFT may not use (24 atoms): 8 s on 4 vCPUs (AMD EPYC).", "The learned potential PET-OMat, screening and relaxations of candidate slabs, 3 runs (at most 96 atoms): from 99 s (1 face) to 4.5 min (14 faces) on 16 vCPUs (Intel Xeon), summing to 7.8 min.", "Our DFT code, r²SCAN relaxation in a fixed cell, 3 runs (spin-polarised, cell with vacuum): from 3.0 min (48 atoms, 20 k-points, 6 steps) to 3.8 min (72 atoms, 16 k-points, 5 steps) on 16 vCPUs, summing to 10 min.", "Our DFT code, r²SCAN single point, 6 runs (spin-polarised): from 84 s (24 atoms, 441 k-points) to 3.5 min (72 atoms, 30 k-points, cell with vacuum) on 16 vCPUs (AMD EPYC), summing to 14 min.", "Together these used 8.7 vCPU-hours.", "These runs were for 3 cuts of its faces together."]}}